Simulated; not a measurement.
{"formula": "Rb2USi4O12", "space_group": "P-1", "property": "electric field gradients and quadrupole couplings", "method": {"name": "r²SCAN", "program": "dft", "known_error": "In our tests on 74 crystals, 83 quadrupole couplings of various elements lay typically 10% from the measured ones, and within 25% four times in five, though small ones can be far off."}, "notes": ["The gradients are for atoms at rest. Vzz is the tensor's principal value of largest size. A coupling is the size of eQVzz/h, for the isotope's tabulated quadrupole moment Q (Stone, IAEA, INDC(NDS)-0833, 2021). A site's number counts its element's sites in the structure's order. The gradients are calculated with harder PAW data than usual, which can change the gradients at elements other than U by about a tenth.", "Spin–orbit coupling is left out, which can move the gradients at and beside U. In our tests it moved some heavy elements' by next to nothing, and Bi's in Bi₂Se₃ by over half.", "The remaining notes are on the crystal's structure and ground state.", "Where empty 5f levels set the gap, that in r²SCAN can be far narrower than a hybrid functional's, and we haven't tested it against measurement.", "With spin–orbit coupling a gap in r²SCAN is usually too narrow, so it needn't be nearer the real one than the gap without."], "caution": "Some of these results are doubtful; see the notes after them.", "structure": {"cell": {"a": 6.826, "b": 8.348, "c": 11.243, "alpha": 72.92, "beta": 88.63, "gamma": 77.51}, "sites": [["Rb", "2i", 0.1788, 0.2302, 0.3538], ["Rb", "2i", 0.199, 0.1859, 0.993], ["U", "2i", 0.3214, 0.7853, 0.8278], ["Si", "2i", 0.0327, 0.8211, 0.289], ["Si", "2i", 0.2995, 0.7442, 0.5174], ["Si", "2i", 0.3233, 0.3636, 0.6232], ["Si", "2i", 0.3819, 0.6313, 0.1689], ["O", "2i", 0.0536, 0.0083, 0.8208], ["O", "2i", 0.148, 0.2597, 0.6377], ["O", "2i", 0.1408, 0.6462, 0.8598], ["O", "2i", 0.1639, 0.8611, 0.3922], ["O", "2i", 0.1693, 0.6723, 0.2373], ["O", "2i", 0.2189, 0.5661, 0.5674], ["O", "2i", 0.2764, 0.8441, 0.6187], ["O", "2i", 0.3718, 0.758, 0.0299], ["O", "2i", 0.4266, 0.4309, 0.1788], ["O", "2i", 0.4423, 0.3277, 0.7532], ["O", "2i", 0.4675, 0.3058, 0.5193], ["O", "2i", 0.496, 0.0783, 0.2023]], "relaxed_in": "r²SCAN", "starting_structure": "a measured one from the Crystallography Open Database"}, "values": {"sites": {"Rb1": {"Vzz_1e21_V_per_m2": -1.71, "asymmetry": 0.27, "isotope": "87Rb", "quadrupole_coupling_size_MHz": 5.51, "highest_NQR_line_MHz": 2.79}, "Rb2": {"Vzz_1e21_V_per_m2": -2.53, "asymmetry": 0.85, "isotope": "87Rb", "quadrupole_coupling_size_MHz": 8.18, "highest_NQR_line_MHz": 4.55}, "U": {"Vzz_1e21_V_per_m2": 85.1, "asymmetry": 0.17, "Vzz_axis": "towards a neighbouring O"}, "Si1": {"Vzz_1e21_V_per_m2": -2.54, "asymmetry": 0.13}, "Si2": {"Vzz_1e21_V_per_m2": -3.03, "asymmetry": 0.19}, "Si3": {"Vzz_1e21_V_per_m2": -0.78, "asymmetry": 0.48}, "Si4": {"Vzz_1e21_V_per_m2": -2.84, "asymmetry": 0.93}, "O1": {"Vzz_1e21_V_per_m2": 4.68, "asymmetry": 0.45, "isotope": "17O", "quadrupole_coupling_size_MHz": 2.9, "highest_NQR_line_MHz": 0.839}, "O2": {"Vzz_1e21_V_per_m2": 9.15, "asymmetry": 0.26, "isotope": "17O", "quadrupole_coupling_size_MHz": 5.66, "highest_NQR_line_MHz": 1.68}, "O3": {"Vzz_1e21_V_per_m2": 1.12, "asymmetry": 0.18, "isotope": "17O", "quadrupole_coupling_size_MHz": 0.694, "highest_NQR_line_MHz": 0.207}, "O4": {"Vzz_1e21_V_per_m2": 8.18, "asymmetry": 0.3, "isotope": "17O", "quadrupole_coupling_size_MHz": 5.07, "highest_NQR_line_MHz": 1.49}, "O5": {"Vzz_1e21_V_per_m2": 8.12, "asymmetry": 0.23, "isotope": "17O", "quadrupole_coupling_size_MHz": 5.03, "highest_NQR_line_MHz": 1.49}, "O6": {"Vzz_1e21_V_per_m2": 8.09, "asymmetry": 0.36, "isotope": "17O", "quadrupole_coupling_size_MHz": 5.01, "highest_NQR_line_MHz": 1.47}, "O7": {"Vzz_1e21_V_per_m2": 4.72, "asymmetry": 0.45, "isotope": "17O", "quadrupole_coupling_size_MHz": 2.92, "highest_NQR_line_MHz": 0.845}, "O8": {"Vzz_1e21_V_per_m2": 4.71, "asymmetry": 0.46, "isotope": "17O", "quadrupole_coupling_size_MHz": 2.91, "highest_NQR_line_MHz": 0.841}, "O9": {"Vzz_1e21_V_per_m2": 4.6, "asymmetry": 0.37, "isotope": "17O", "quadrupole_coupling_size_MHz": 2.84, "highest_NQR_line_MHz": 0.832}, "O10": {"Vzz_1e21_V_per_m2": 8.95, "asymmetry": 0.27, "isotope": "17O", "quadrupole_coupling_size_MHz": 5.54, "highest_NQR_line_MHz": 1.64}, "O11": {"Vzz_1e21_V_per_m2": 8.58, "asymmetry": 0.25, "isotope": "17O", "quadrupole_coupling_size_MHz": 5.31, "highest_NQR_line_MHz": 1.58}, "O12": {"Vzz_1e21_V_per_m2": 1.27, "asymmetry": 0.37, "isotope": "17O", "quadrupole_coupling_size_MHz": 0.785, "highest_NQR_line_MHz": 0.23}}}, "ground_state": {"method": "r²SCAN", "program": "dft", "energy_above_hull_meV_per_atom": 0, "magnetic_order": "none"}, "notes_on_the_results": {"notes": ["Where the asymmetry is near 1, Vzz's sign and axis say little."]}, "run_times": {"this_property": ["r²SCAN single point with electric field gradients (38 atoms, 72 k-points, 800 eV cutoff): 92 s on 16 vCPUs (AMD EPYC)."]}}